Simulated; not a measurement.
{"series": "A free film of polar orthorhombic (Pca2₁) HfO2 with (111) faces, 8 layers of cations thick, at its crystal's own lattice, with 4 × (H2O taken up) on each face of the cell", "what_changes": "what cancels the polarisation's bound charge", "about": "These values are gathered from the members' own records, and the series may have further members that aren't given here. A pair of members is compared in the methods that have both. The methods disagree on it if two put it in opposite orders, each by more than any stated margin, and it's otherwise too close to tell if one is within that margin. Signs are counted likewise. A percentage is null where the mean size is within the margin. Agreement between methods doesn't show that they're right.", "quantities": [{"quantity": "the film's energy over the compound's usual crystal, against free H2O at 0 K, in meV per cation", "methods_and_checks": [{"for": ["nothing"], "about": "Single points, in VASP unless another code is named, on r²SCAN+rVV10 structures that the learned potential PET-MAD searched, at 0 K with static nuclei. One-shot HSE06 is HSE06's energy and levels on r²SCAN+rVV10's orbitals, without self-consistency. r²SCAN+rVV10's adsorption energies of water, with no vibrations, against 10 heats measured on oxides' powders: 39% off on average (our mark is 25%), and 10 are too large in size; the changes between them are 59% off (mark 50%), and 26 of 33 go the right way. This missed our marks. r²SCAN+rVV10's adsorption energies of water and ammonia, with no vibrations, against 6 from thermal desorption off single faces of TiO2 and MgO: 24% off on average (our mark is 25%), and 5 are too large in size; the changes between them are 40% off (mark 50%), and 6 of 6 go the right way. This met our marks. r²SCAN+rVV10's surface energies with water, against 7 measured on powders: 62% off on average (our mark is 25%), and 0 are too large in size; the changes between them are 92% off (mark 50%), and 13 of 17 go the right way. This missed our marks. A search with twice the effort, from another seed, found a lower form, by over 0.02 J/m², in 3 of 34 films with an ending or moved ions that keep their phase. The largest gain was 0.09 J/m², or 8% of their mean surface energy. The records give the forms so found, but a film with no such start may have missed as much."}, {"for": ["1 × (H⁺ taken off on the polarisation's positive face and H⁺ added on its negative one)"], "about": "Single points, in VASP unless another code is named, on r²SCAN+rVV10 structures that the learned potential PET-MAD searched, at 0 K with static nuclei. One-shot HSE06 is HSE06's energy and levels on r²SCAN+rVV10's orbitals, without self-consistency. It hasn't been checked against measurements. A search with twice the effort, from another seed, found a lower form, by over 0.02 J/m², in 3 of 34 films with an ending or moved ions that keep their phase. The largest gain was 0.09 J/m², or 8% of their mean surface energy. The records give the forms so found, but a film with no such start may have missed as much."}], "members": [{"member": "nothing", "note": "Its faces have over 11 μC/cm² of uncancelled charge. Some of its molecules are on no cation, and its levels depend on how those are turned, so they aren't compared.", "r²SCAN+rVV10": 39.9, "r²SCAN": 46.5, "PBEsol": 33.8, "LDA": -32.8, "one-shot HSE06": 73.7}, {"member": "1 × (H⁺ taken off on the polarisation's positive face and H⁺ added on its negative one)", "note": "The first empty level of the film lies so near the vacuum's that it may be a state of the vacuum. Some of its molecules are on no cation, and its levels depend on how those are turned, so they aren't compared.", "r²SCAN+rVV10": -6.5, "r²SCAN": 3.8, "PBEsol": -12.5, "LDA": -82.1, "one-shot HSE06": 37.1}], "agreement": {"margin": 3.0, "all methods": {"on_each_member's_sign": {"agree": 0, "disagree": 2}, "on_each_pair's_order": {"agree": 1, "disagree": 0}}, "r²SCAN against r²SCAN+rVV10": {"on_each_member's_sign": {"agree": 1, "disagree": 1}, "on_each_pair's_order": {"agree": 1, "disagree": 0}, "mean_difference": 8.45, "mean_absolute_difference_as_percent_of_the_mean_size": 36.4, "mean_absolute_difference_in_changes_between_members_as_percent_of_their_mean_size": 8.0}, "PBEsol against r²SCAN+rVV10": {"on_each_member's_sign": {"agree": 2, "disagree": 0}, "on_each_pair's_order": {"agree": 1, "disagree": 0}, "mean_difference": -6.05, "mean_absolute_difference_as_percent_of_the_mean_size": 26.1, "mean_absolute_difference_in_changes_between_members_as_percent_of_their_mean_size": 0.2}, "LDA against r²SCAN+rVV10": {"on_each_member's_sign": {"agree": 1, "disagree": 1}, "on_each_pair's_order": {"agree": 1, "disagree": 0}, "mean_difference": -74.1, "mean_absolute_difference_as_percent_of_the_mean_size": 319.6, "mean_absolute_difference_in_changes_between_members_as_percent_of_their_mean_size": 6.3}, "one-shot HSE06 against r²SCAN+rVV10": {"on_each_member's_sign": {"agree": 1, "disagree": 1}, "on_each_pair's_order": {"agree": 1, "disagree": 0}, "mean_difference": 38.7, "mean_absolute_difference_as_percent_of_the_mean_size": 166.8, "mean_absolute_difference_in_changes_between_members_as_percent_of_their_mean_size": 21.1}}}, {"quantity": "the polar shift in the film's middle, as a percentage of the crystal's", "methods_and_checks": ["Single points, in VASP unless another code is named, on r²SCAN+rVV10 structures that the learned potential PET-MAD searched, at 0 K with static nuclei. One-shot HSE06 is HSE06's energy and levels on r²SCAN+rVV10's orbitals, without self-consistency. It hasn't been checked against measurements. A search with twice the effort, from another seed, found a lower form, by over 0.02 J/m², in 3 of 34 films with an ending or moved ions that keep their phase. The largest gain was 0.09 J/m², or 8% of their mean surface energy. The records give the forms so found, but a film with no such start may have missed as much. With hydrogen on the faces, the levels depend on which of several nearly tied arrangements is lowest. In 33 of our first 94 watered films with several forms, those within 0.1 eV of each other differed by over 0.5 eV in the vacuum's step, and by up to 1.9 eV, or 30% of an ionisation energy."], "members": [{"member": "nothing", "note": "Its faces have over 11 μC/cm² of uncancelled charge. Some of its molecules are on no cation, and its levels depend on how those are turned, so they aren't compared.", "r²SCAN+rVV10": 74.0}, {"member": "1 × (H⁺ taken off on the polarisation's positive face and H⁺ added on its negative one)", "note": "The first empty level of the film lies so near the vacuum's that it may be a state of the vacuum. Some of its molecules are on no cation, and its levels depend on how those are turned, so they aren't compared.", "r²SCAN+rVV10": 103.0}]}]}